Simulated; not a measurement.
{"formula": "K2NiVS4", "space_group": "Fddd", "property": "Bader charges", "method": {"name": "r²SCAN+rVV10, with Bader's analysis of the density", "program": "our DFT code", "known_error": "In our tests on over 100 crystals, our DFT code's and VASP's mean charges of an element differed by 0.01 e in the median, and by about 0.3 e at most, in perchlorates, where our DFT code's match a calculation with all the electrons."}, "notes": ["A Bader charge is not an oxidation state: in a salt it's usually smaller, and in an alloy it also counts how the atoms share the space.", "Our own script averages the atoms' charges, and gives any maximum of the density on a bond between two like atoms of a non-metal or metalloid to those atoms.", "The remaining notes are on the crystal's structure and ground state.", "r²SCAN's large moments can open a gap in a chalcogenide or pnictide of Fe, Co or Ni that is really a metal, as FeSe is, though a real gap may also be over twice as wide.", "r²SCAN+rVV10 can choose the wrong magnetic order, or give one to a crystal that really has none."], "structure": {"origin_choice": 2, "cell": {"a": 5.319, "b": 12.81, "c": 22.253}, "sites": [["K", "16g", 0.125, 0.125, 0.3024], ["Ni", "8a", 0.125, 0.125, 0.125], ["V", "8b", 0.125, 0.125, 0.625], ["S", "32h", 0.1181, 0.2754, 0.8213]], "relaxed_in": "r²SCAN+rVV10", "starting_structure": "a calculated one from the Alexandria database"}, "values": {"mean_charges_e": {"K": 0.84, "Ni": 0.51, "V": 1.53, "S": -0.93}, "mean_basin_volumes_Å3": {"K": 21.3, "Ni": 12.8, "V": 9.7, "S": 31.1}}, "ground_state": {"method": "r²SCAN+rVV10", "program": "our DFT code", "energy_above_hull_meV_per_atom": 0, "magnetic_order": "antiferromagnetic"}, "run_times": {"this_property": ["Our DFT code, r²SCAN+rVV10 single point with Bader charges (16 atoms, 160 k-points, spin-polarised): 70 s on 16 vCPUs (AMD EPYC)."]}}